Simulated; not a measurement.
{"film": "amorphous Ga–Sn–Zn oxide (Ga:Sn:Zn = 1:2:4)", "defect": "one added H", "series": "Added H atoms in amorphous Ga–Sn–Zn oxide (Ga:Sn:Zn = 1:2:4), from site to site", "method": "Plane-wave PAW DFT in our DFT code, at the one k-point (¼, ¼, ¼) and at the film's own fixed lattice. r²SCAN found the structures, with the middle of a smooth cutoff at 330 eV in the searches and then at 540 eV. HSE06, DD-PBE0 and HISS are single points at those structures, at 510 eV. DD-PBE0 has 1/ε∞ = 0.275 of exact exchange, by the film's calculated ε∞, and HISS is a double range-separated hybrid. An even number of electrons was relaxed without spin, and then tested for a lower magnetic state in r²SCAN, but in the hybrids only at saddles with a narrow gap. \"HSE06, relaxed\" is no single point, but has each structure converged again in HSE06. At each charge DFT relaxed starting structures about the site, and for a full shell that stayed there a learned potential proposed more. The lowest form at the site was taken, which needn't be the lowest in the cell. Where hops were searched, it then settled, step by step, into any lower minimum that it reaches with its electrons kept, either over less than 0.2 eV or, if that minimum is no hop away, by a way no higher than its lowest hop. Values are for the settled form unless they say otherwise. H was searched throughout one sphere, of radius 3.5 Å about an O, so its forms lie at different places. At +1 it's a hydroxyl. At −1 it was searched as H⁻ on metal, and separately as a hydroxyl beside two electrons that metals trap within 4.2 Å of the H, and a level takes the lower of those in each method unless it says otherwise. That second search mostly began by drawing two metals together as the O between them made way, or by making room for a lone pair on any Sn, Sb or Ge. It had no learned potential, hops or settling, so how fast its form arises is unknown, and charge 0 wasn't started from it. A hop moves an O or H by over 1.5 Å to another site, or changes what an H is bonded to. It keeps any trapped electrons at every minimum and saddle on its way, and in r²SCAN has a barrier back of at least 0.15 eV. Its barrier is r²SCAN's highest saddle over the start, with no zero-point energy or correction for images. Where it has several, those within 0.1 eV of that one were tested too, and some lower ones, as where its prefactor is large. Its rate adds the waiting time over any of them that lengthens the wait by a quarter or more in some method. An untested one may still be the slowest. A rate is along that one way, and counts no time in any minimum but the start. A hop's end may fall further. A single hop may be undone, so these aren't the activation energies of diffusion. Climbing-image nudged elastic bands (NEBs) ran towards the likeliest neighbouring minima. A saddle was sought at each hump, and any that converged was relaxed down both sides, until saddles, or NEBs with no hump, joined the two ends, or a few rounds had run. The lowest hops found are given, with each sort of end in turn. Rates are from harmonic transition-state theory with quantum modes and no thermal expansion, times Skodje and Truhlar's tunnelling factor for a parabolic barrier. A prefactor is one saddle's rate divided by exp(−barrier/kT), so it includes the zero-point energy, which the barrier leaves out. Every method's rate has r²SCAN's prefactor, in which any other mode within 15 cm⁻¹ of zero counts as 15. The modes are the whole cell's, at the lower cutoff. Structures and charges are r²SCAN's. A metal counts as bonded to O and to H within 2.35 and 2.2 Å for Ga, 2.6 and 2.35 Å for Sn and 2.5 and 2.25 Å for Zn. A bond to O is broken or made if it passes that by 0.15 Å on both sides. Coordinates are in Å from the O, the vacant site, the H or the middle of two H.", "film's_making": "The film is modelled by 6 cubic and periodic cells of 165 atoms, with no surface and no hydrogen of their own. They're fully oxidised (Ga at +3, Sn at +4, Zn at +2), so no cation dopes them, and they have no carriers. A learned potential cooled each from a melt, at 30 K/ps from 1,900 to 700 K, at no pressure. Its cations began mixed at random, and cells so small can't show whether they would separate. r²SCAN relaxed the cells to zero pressure, though a cube keeps a shear stress, mostly of 1 to 2 GPa, and aged them: it put a vacancy (neutral, and +2) or a proton at each O, or a hydride beside each metal atom, relaxed, undid that and relaxed again, and kept forms that were over 0.04 eV lower with no O–O or metal–metal bond. A wider search can still find lower ones. A sputtered or ALD film isn't made so, and its structure may differ.", "known_errors": "A random sample of defects was repeated, across some tens of amorphous oxides of In or Sn with various other cations. At the same structures, 55 r²SCAN barriers differed in VASP by 0.04 eV (root mean square; 5% of their mean). Against the RPA at the same structures, 227 barriers differed by 14% of their mean in r²SCAN, 8% in HSE06, 7% in DD-PBE0 and 18% in HISS (root mean squares). On average r²SCAN's were 7% lower, and HISS's 7% higher. The following tests are of the same methods in amorphous In–Ga–Zn oxides, and not in this film. At 34 sites r²SCAN's search was repeated with twice the effort and another seed. Of their 50 lowest barriers, 37 stayed within 0.05 eV. The rest moved by a median of 24%, and three several-fold, mostly as the defect began in another form. At the full cutoff and with opposite finite differences, 12 hops' r²SCAN prefactors moved by 0.08 of a decade (root mean square; 20%), but the harmonic approximation itself wasn't tested. Converged again in cells eight times as large, in r²SCAN at the lower cutoff, 61 barriers moved by 0.10 eV (root mean square; 12% of their mean), and most where the defect rearranges the film widely. Nine more had saddles whose filled level lay over r²SCAN's conduction edge or within 0.3 eV of it, and at least four of those ionised. Even with their electrons kept at the defect, the nine fell by 25% on average (17% in HSE06 at those structures), and two by over 75%. ", "lab_check": "Nothing that this method gives for defects in this film has been checked against measurements. Against six measured amorphous oxides with Sn or Mg, HSE06's gaps were on average 31% too narrow, and HISS's and DD-PBE0's 12 and 15% off (root mean squares). What follows is of the same method in oxides of In, Ga and Zn alone. We found no measurement of single hops in a film, or of H⁻'s, so only H⁺'s long-range diffusion was tested. For H⁺ in crystalline In₂O₃, HSE06's diffusivity at 450 °C was 6 times the measured one, within our bar of 30 times, but its activation energy was 44% (0.21 eV) too high, which misses our bar of 25%. In amorphous InGaZnO₄, HSE06's diffusivity (a geometric mean of eight cells) was off from four measured ones by a factor of 12 (from the logarithms' root mean square), within the bar of 30, being about 12 times too low at 100 °C and 19 times too high at 400. Its activation energy was 54% (0.44 eV) over the slope through those four, which misses the bar of 25%, and the other methods' were 46 to 68% over. The search was widened after the first comparison, in which HSE06 had a factor of 14 and 61%. The four are from one study, by way of a later paper's figure, of films rich in H whose ratio we took to be 1:1:1, and don't lie on one line: deuterium's slope up to 200 °C is 0.89 eV, and H's from 300 °C is 1.29. In crystalline ZnO, where we set no bar as measured slopes disagree, HSE06's diffusivity at 300 °C was about 85 times two measured ones, which traps may lower. Models of films' anneals and transistors' drift that were built on like calculations have missed their tests against measurements.", "cell": {"atoms": "Ga10 Sn20 Zn40 O95", "side_Å": 12.71, "film's_density_g/cm³": 5.86}, "site": "cell 4, site 113, an O that was chosen at random, apart from its cell's others", "charges": [{"charge": "+1", "start": {"hydrogen_is": "a hydroxyl", "hydrogen": [{"nearest_O_Å": 0.969, "next_O_Å": 2.41, "between_those_O_Å": 3.16, "nearest_O's_metals": "Zn at 1.94 Å (4 O), Zn at 2.03 Å (5 O)", "Bader_charge_e": 0.59}]}, "search": "16 relaxations at neighbouring places, 34 NEBs and 38 saddles", "hops": [{"hop": "the proton moves to another O", "saddles_on_the_way": 2, "H_moves_Å": [3.06], "film's_change": {"furthest_move": "O by 0.62 Å", "move_over_0.5_Å": "1 O", "bonds_made": "1 Zn–O"}, "saddle": {"its_unstable_mode_moves_most": "H", "hydrogen": [{"nearest_O_Å": 1.197, "next_O_Å": 1.3, "between_those_O_Å": 2.47, "nearest_O's_metals": "Ga at 1.96 Å (4 O), Sn at 2.20 Å (6 O), Zn at 2.22 Å (4 O)", "Bader_charge_e": 0.6}], "atoms_within_3.5_Å_of_the_moving_H_xyz": "H 0.00 0.00 0.00; O -0.14 -0.51 1.08; O 0.48 0.38 -1.14; Zn 1.99 1.20 -0.07; Ga 1.54 -1.50 0.99; Zn -0.19 -1.75 -1.80; O -1.64 1.71 1.06; O 1.37 -2.18 -0.64; Zn -1.93 -1.78 0.83; Sn -0.31 1.05 2.62; Ga -0.93 2.73 -0.35; O 1.54 1.73 2.01; O 0.87 3.01 -0.11; O 2.96 -0.30 1.00; Zn 0.55 1.56 -2.73; O -1.75 -2.57 -0.88; O -1.38 2.21 -2.08; Zn -2.25 0.44 -2.47", "imaginary_wavenumber_cm⁻¹": 1014}, "end": {"hydrogen_is": "a hydroxyl", "hydrogen": [{"nearest_O_Å": 0.985, "next_O_Å": 1.99, "between_those_O_Å": 2.88, "nearest_O's_metals": "Ga at 1.99 Å (4 O), Sn at 2.22 Å (6 O), Zn at 2.48 Å (4 O)", "Bader_charge_e": 0.6}]}, "end_over_the_start_eV": {"r²SCAN": 0.82, "HSE06": 0.84, "DD-PBE0": 0.85, "HISS": 0.85, "HSE06, relaxed": 0.84}, "barrier_eV": {"r²SCAN": 0.99, "HSE06": 1.04, "DD-PBE0": 1.06, "HISS": 1.15, "HSE06, relaxed": 1.04}, "barrier's_range_across_methods": {"eV": 0.15, "percent_of_their_mean": 15}, "zero-point_change_eV": -0.14, "rates": {"100 °C": {"prefactor_THz": 1700.0, "log10_of_the_rate_per_second": {"r²SCAN": 1.8, "HSE06": 1.2, "DD-PBE0": 0.9, "HISS": -0.3, "HSE06, relaxed": 1.2}, "range_in_decades": 2.1, "H's_rate_over_D's": 3.4}, "250 °C": {"prefactor_THz": 520.0, "log10_of_the_rate_per_second": {"r²SCAN": 5.2, "HSE06": 4.7, "DD-PBE0": 4.5, "HISS": 3.7, "HSE06, relaxed": 4.7}, "range_in_decades": 1.5, "H's_rate_over_D's": 2.6}, "400 °C": {"prefactor_THz": 280.0, "log10_of_the_rate_per_second": {"r²SCAN": 7.0, "HSE06": 6.6, "DD-PBE0": 6.5, "HISS": 5.9, "HSE06, relaxed": 6.6}, "range_in_decades": 1.2, "H's_rate_over_D's": 2.2}}}, {"hop": "the proton moves to another O", "saddles_on_the_way": 2, "H_moves_Å": [3.53], "film's_change": {"furthest_move": "Zn by 1.46 Å", "move_over_0.5_Å": "1 Zn and 1 O", "bonds_broken": "3 Zn–O", "bonds_made": "2 Zn–O"}, "saddle": {"its_unstable_mode_moves_most": "H", "hydrogen": [{"nearest_O_Å": 1.131, "next_O_Å": 1.36, "between_those_O_Å": 2.48, "nearest_O's_metals": "Ga at 1.87 Å (4 O), Sn at 2.13 Å (6 O), Zn at 2.41 Å (5 O)", "Bader_charge_e": 0.6}], "atoms_within_3.5_Å_of_the_moving_H_xyz": "H 0.00 0.00 0.00; O -0.07 1.04 0.44; O -0.04 -1.12 -0.78; Zn 1.79 -1.27 -0.35; Ga -1.93 1.07 0.35; Zn -0.37 -0.01 -2.31; O 2.59 0.60 -0.39; Sn 1.43 2.26 -0.44; O -2.27 0.54 -1.42; O 0.36 1.76 -2.30; O 0.65 0.09 2.90; O -2.54 0.01 1.75; Zn 0.71 1.93 2.54; O -1.08 -2.29 2.11; O 2.13 -1.99 1.55", "imaginary_wavenumber_cm⁻¹": 517}, "end": {"hydrogen_is": "a hydroxyl", "hydrogen": [{"nearest_O_Å": 1.049, "next_O_Å": 1.43, "between_those_O_Å": 2.45, "nearest_O's_metals": "Ga at 1.86 Å (4 O), Sn at 2.12 Å (6 O)", "Bader_charge_e": 0.64}]}, "end_over_the_start_eV": {"r²SCAN": 0.7, "HSE06": 0.73, "DD-PBE0": 0.76, "HISS": 0.83, "HSE06, relaxed": 0.71}, "barrier_eV": {"r²SCAN": 1.29, "HSE06": 1.32, "DD-PBE0": 1.34, "HISS": 1.39, "HSE06, relaxed": 1.31}, "barrier's_range_across_methods": {"eV": 0.11, "percent_of_their_mean": 8}, "zero-point_change_eV": -0.11, "rates": {"100 °C": {"prefactor_THz": 540.0, "log10_of_the_rate_per_second": {"r²SCAN": -2.7, "HSE06": -3.0, "DD-PBE0": -3.4, "HISS": -4.1, "HSE06, relaxed": -3.0}, "range_in_decades": 1.4, "H's_rate_over_D's": 3.1}, "250 °C": {"prefactor_THz": 200.0, "log10_of_the_rate_per_second": {"r²SCAN": 1.9, "HSE06": 1.6, "DD-PBE0": 1.4, "HISS": 0.9, "HSE06, relaxed": 1.7}, "range_in_decades": 1.0, "H's_rate_over_D's": 2.3}, "400 °C": {"prefactor_THz": 120.0, "log10_of_the_rate_per_second": {"r²SCAN": 4.4, "HSE06": 4.2, "DD-PBE0": 4.0, "HISS": 3.6, "HSE06, relaxed": 4.2}, "range_in_decades": 0.8, "H's_rate_over_D's": 2.0}}}, {"hop": "the proton moves to another O", "saddles_on_the_way": 1, "H_moves_Å": [2.19], "film's_change": {"furthest_move": "O by 0.51 Å", "move_over_0.5_Å": "1 O", "bonds_broken": "1 Zn–O", "bonds_made": "1 Zn–O"}, "saddle": {"its_unstable_mode_moves_most": "H", "hydrogen": [{"nearest_O_Å": 1.142, "next_O_Å": 1.36, "between_those_O_Å": 2.46, "nearest_O's_metals": "Ga at 2.01 Å (5 O), Sn at 2.06 Å (6 O), Zn at 2.39 Å (5 O)", "Bader_charge_e": 0.59}], "atoms_within_3.5_Å_of_the_moving_H_xyz": "H 0.00 0.00 0.00; O 0.76 0.79 0.32; O -1.08 -0.82 0.03; Zn -0.72 -0.32 1.83; Zn -1.92 0.29 -1.23; O 1.73 -1.29 -0.96; Ga 2.59 0.02 0.02; Sn -0.18 2.61 0.53; Zn 0.74 -0.62 -2.51; O -1.59 1.58 1.60; O -1.28 2.10 -1.29; O -1.14 -0.61 -2.93; O 0.48 -1.77 2.79; O 2.77 -0.41 1.81; O 1.44 1.17 -2.81", "imaginary_wavenumber_cm⁻¹": 666}, "end": {"hydrogen_is": "a hydroxyl", "hydrogen": [{"nearest_O_Å": 0.969, "next_O_Å": 1.97, "between_those_O_Å": 2.62, "nearest_O's_metals": "Sn at 2.10 Å (6 O), Zn at 2.16 Å (5 O), Ga at 2.35 Å (5 O)", "Bader_charge_e": 0.58}]}, "end_over_the_start_eV": {"r²SCAN": 0.92, "HSE06": 0.93, "DD-PBE0": 0.93, "HISS": 0.9, "HSE06, relaxed": 0.92}, "barrier_eV": {"r²SCAN": 1.39, "HSE06": 1.4, "DD-PBE0": 1.41, "HISS": 1.45, "HSE06, relaxed": 1.4}, "barrier's_range_across_methods": {"eV": 0.06, "percent_of_their_mean": 5}, "zero-point_change_eV": -0.09, "rates": {"100 °C": {"prefactor_THz": 140.0, "log10_of_the_rate_per_second": {"r²SCAN": -4.6, "HSE06": -4.8, "DD-PBE0": -4.9, "HISS": -5.5, "HSE06, relaxed": -4.7}, "range_in_decades": 0.9, "H's_rate_over_D's": 3.6}, "250 °C": {"prefactor_THz": 51.0, "log10_of_the_rate_per_second": {"r²SCAN": 0.3, "HSE06": 0.2, "DD-PBE0": 0.1, "HISS": -0.3, "HSE06, relaxed": 0.2}, "range_in_decades": 0.6, "H's_rate_over_D's": 2.6}, "400 °C": {"prefactor_THz": 30.0, "log10_of_the_rate_per_second": {"r²SCAN": 3.1, "HSE06": 3.0, "DD-PBE0": 2.9, "HISS": 2.6, "HSE06, relaxed": 3.0}, "range_in_decades": 0.5, "H's_rate_over_D's": 2.1}}}]}, {"charge": "−1", "start": {"hydrogen_is": "H on metal", "hydrogen": [{"nearest_O_Å": 2.38, "its_metals": "Sn at 1.73 Å (5 O)", "Bader_charge_e": -0.36}]}, "search": "22 relaxations at neighbouring places, 17 NEBs and 20 saddles", "ionising": "It can give electrons to the conduction band, as it becomes a hydroxyl. In r²SCAN the lowest such way found has its top 1.18 eV over the start. That is only an upper bound, and has no rate, since the band lies well over its true edge at this k-point.", "hops": [{"hop": "from H on metal to a hydroxyl", "saddles_on_the_way": 1, "H_moves_Å": [0.95], "film's_change": {"furthest_move": "O by 0.90 Å", "move_over_0.5_Å": "4 O and 1 Zn", "bonds_broken": "2 Zn–O", "bonds_made": "1 Sn–O and 3 Zn–O"}, "saddle": {"its_unstable_mode_moves_most": "H", "hydrogen": [{"nearest_O_Å": 1.432, "next_O_Å": 2.81, "between_those_O_Å": 3.37, "nearest_O's_metals": "Zn at 1.93 Å (4 O), Zn at 1.95 Å (4 O), Zn at 2.03 Å (4 O)", "its_metals": "Sn at 1.82 Å (5 O)", "Bader_charge_e": -0.01}], "atoms_within_3.5_Å_of_the_moving_H_xyz": "H 0.00 0.00 0.00; O 0.34 -0.37 1.34; Sn -0.92 -0.38 -1.52; Zn -1.61 -0.91 1.51; Zn 1.36 1.22 1.67; Zn 1.62 -1.83 1.10; O -2.34 -1.52 -0.36; O -0.15 -2.33 -1.58; O -2.38 1.16 -1.64; O 0.09 0.70 -3.06; O -2.64 0.80 1.51; O 2.84 0.99 -1.33; O 0.00 2.61 2.09; Zn 1.96 0.27 -2.85; O 3.27 -0.71 0.99", "imaginary_wavenumber_cm⁻¹": 812}, "end": {"hydrogen_is": "a hydroxyl", "hydrogen": [{"nearest_O_Å": 0.994, "next_O_Å": 2.96, "between_those_O_Å": 3.33, "nearest_O's_metals": "Zn at 2.00 Å (4 O), Zn at 2.03 Å (4 O), Zn at 2.27 Å (4 O)", "Bader_charge_e": 0.49}], "trapped_electrons": {"of_the_highest_filled_level": "Sn with 4 O has 25% (and gains 1.01 e)"}}, "end_over_the_start_eV": {"r²SCAN": -0.19, "HSE06": -0.29, "DD-PBE0": -0.26, "HISS": -0.13, "HSE06, relaxed": -0.27}, "barrier_eV": {"r²SCAN": 0.37, "HSE06": 0.38, "DD-PBE0": 0.42, "HISS": 0.54, "HSE06, relaxed": 0.39}, "barrier's_range_across_methods": {"eV": 0.17, "percent_of_their_mean": 41}, "zero-point_change_eV": -0.08, "rates": {"100 °C": {"prefactor_THz": 180.0, "log10_of_the_rate_per_second": {"HSE06": 9.1, "DD-PBE0": 8.6, "HISS": 6.9, "HSE06, relaxed": 8.9}, "range_in_decades": 2.2, "H's_rate_over_D's": 2.2}, "250 °C": {"prefactor_THz": 98.0, "log10_of_the_rate_per_second": {"HSE06": 10.3, "DD-PBE0": 10.0, "HISS": 8.7, "HSE06, relaxed": 10.2}, "range_in_decades": 1.6, "H's_rate_over_D's": 1.8}, "400 °C": {"prefactor_THz": 74.0, "log10_of_the_rate_per_second": {"HSE06": 11.0, "DD-PBE0": 10.7, "HISS": 9.8, "HSE06, relaxed": 10.9}, "range_in_decades": 1.2, "H's_rate_over_D's": 1.6}}, "notes": ["At the saddle, in r²SCAN, the highest filled level lies over the conduction edge or within 0.3 eV of it, so in a larger cell the band may take its electrons."]}, {"hop": "H moves among the metals", "saddles_on_the_way": 1, "H_moves_Å": [2.19], "film's_change": {"furthest_move": "O by 1.16 Å", "move_over_0.5_Å": "3 O and 1 Zn", "bonds_broken": "1 Zn–O", "bonds_made": "1 Sn–O"}, "saddle": {"its_unstable_mode_moves_most": "H", "hydrogen": [{"nearest_O_Å": 2.381, "its_metals": "Zn at 1.66 Å (3 O), Sn at 2.31 Å (5 O)", "Bader_charge_e": -0.41}], "atoms_within_3.5_Å_of_the_moving_H_xyz": "H 0.00 0.00 0.00; Zn 0.45 -0.15 1.59; Sn -1.42 -1.67 -0.72; O -0.76 -1.84 1.30; O -0.59 -0.82 -2.41; O 2.39 -0.31 -1.29; O -0.93 2.25 -1.31; O 2.08 1.72 1.20; O -0.75 1.25 2.59; Zn 1.31 -1.14 -2.58; O -2.89 -0.27 -1.12; Zn -1.52 0.95 -2.60; Zn 0.26 2.77 1.75; Sn 3.21 1.24 -0.37; O 2.38 -2.21 1.17", "imaginary_wavenumber_cm⁻¹": 123}, "end": {"hydrogen_is": "H on metal", "hydrogen": [{"nearest_O_Å": 2.554, "its_metals": "Zn at 1.67 Å (3 O), Zn at 1.70 Å (3 O)", "Bader_charge_e": -0.39}]}, "end_over_the_start_eV": {"r²SCAN": -0.06, "HSE06": -0.07, "DD-PBE0": -0.07, "HISS": -0.07, "HSE06, relaxed": -0.06}, "barrier_eV": {"r²SCAN": 0.47, "HSE06": 0.55, "DD-PBE0": 0.58, "HISS": 0.71, "HSE06, relaxed": 0.57}, "barrier's_range_across_methods": {"eV": 0.24, "percent_of_their_mean": 41}, "zero-point_change_eV": -0.07, "rates": {"100 °C": {"prefactor_THz": 42.0, "log10_of_the_rate_per_second": {"r²SCAN": 7.3, "HSE06": 6.2, "DD-PBE0": 5.8, "HISS": 4.1, "HSE06, relaxed": 6.0}, "range_in_decades": 3.2, "H's_rate_over_D's": 1.3}, "250 °C": {"prefactor_THz": 30.0, "log10_of_the_rate_per_second": {"r²SCAN": 8.9, "HSE06": 8.2, "DD-PBE0": 7.9, "HISS": 6.7, "HSE06, relaxed": 8.0}, "range_in_decades": 2.3, "H's_rate_over_D's": 1.2}, "400 °C": {"prefactor_THz": 25.0, "log10_of_the_rate_per_second": {"r²SCAN": 9.9, "HSE06": 9.3, "DD-PBE0": 9.1, "HISS": 8.1, "HSE06, relaxed": 9.2}, "range_in_decades": 1.8, "H's_rate_over_D's": 1.1}}}]}], "note_on_the_runs": "A run of rough relaxations has up to four, with the time of all and the steps of the longest.", "run_times": ["rough r²SCAN relaxations of a search, in our DFT code, 10 runs (166 atoms): 268 to 1,090 s each on 4 vCPUs (AMD EPYC, Intel Xeon).", "rough r²SCAN bands, with their saddles and descents, in our DFT code, 51 runs (166 atoms): 233 to 6,084 s each on 4 vCPUs (AMD EPYC, Intel Xeon).", "r²SCAN saddle search and single point, in our DFT code, 6 runs (166 atoms): 206 to 584 s each on 8 vCPUs (AMD EPYC, Intel Xeon).", "single points in HSE06, DD-PBE0, HISS, with the search for lower states, in our DFT code, 9 runs (166 atoms): 646 to 1,281 s each on 16 vCPUs (AMD EPYC, Intel Xeon).", "HSE06 saddle search and single point, in our DFT code, 5 runs (166 atoms): 569 to 1,136 s each on 16 vCPUs (AMD EPYC, Intel Xeon).", "r²SCAN relaxation and single point, in our DFT code, 5 runs (166 atoms): 176 to 539 s each on 8 vCPUs (AMD EPYC, Intel Xeon).", "HSE06 relaxation and single point, in our DFT code, 5 runs (166 atoms): 455 to 1,036 s each on 16 vCPUs (AMD EPYC, Intel Xeon).", "the whole cell's rough r²SCAN force constants, by finite differences, in our DFT code, 7 runs (166 atoms): 185 to 313 s each on one H100.", "single points in HSE06, DD-PBE0, HISS, with the search for lower states, in our DFT code (166 atoms): 2,597 s on 32 vCPUs (Intel Xeon)."]}